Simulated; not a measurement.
{"formula": "Co(VO)2(PO4)2", "space_group": "P2_1/c", "property": "refractive index and optical absorption", "method": {"name": "r²SCAN+U by independent particles, moved to HSE06's gap, without excitons, local fields, phonons or spin–orbit coupling", "program": "dft", "known_error": "We have no test on magnets, and in our tests on 54 other crystals with direct gaps over 1.2 eV, it missed the refractive index measured below the gap by 3% on average."}, "notes": ["In a magnet one shift for all transitions is crude, and those within an ion's own shell, which colour many such crystals, are missing.", "The onsets share the error of HSE06's gap. In our tests on 44 magnetic insulators of 3d metals, HSE06 missed the measured gap, mostly an edge of absorption, by 0.7 eV on average, and was usually too wide.", "The remaining notes are on the crystal's structure and ground state.", "In our tests on oxides, the gap in r²SCAN with a U missed measured ones by 0.5 eV on average, and was about as often too wide as too narrow.", "r²SCAN+U can choose the wrong magnetic order, or give one to a crystal that really has none."], "values": {"refractive_index_at_long_wavelengths": 1.91, "electronic_permittivity": 3.64, "refractive_index_at_589_nm": 1.96, "refractive_index_at_589_nm_by_polarisation": {"along b": 1.86, "at 16° from a": 1.87, "at 16° from c": 2.12}, "birefringence_at_long_wavelengths": 0.231, "birefringence_at_589_nm": 0.263, "abbe_number": 26, "onset_of_direct_absorption_at_1_per_μm_eV": 3.4, "onset_above_band_gap_eV": 0.03, "onset_of_direct_absorption_at_10_per_μm_eV": 4.63, "direct_absorption_at_589_nm_per_μm": 0, "efficiency_of_an_ideal_solar_cell_0.5_μm_thick_by_direct_absorption_percent": 1.3}, "structure": {"cell": {"a": 6.341, "b": 7.333, "c": 7.349, "beta": 89.9}, "sites": [["Co", "2a", 0, 0, 0], ["V", "4e", 0.2592, 0.2203, 0.3304], ["P", "4e", 0.2512, 0.6218, 0.1253], ["O", "4e", 0.0572, 0.7502, 0.6199], ["O", "4e", 0.2245, 0.0055, 0.7923], ["O", "4e", 0.2334, 0.1628, 0.1135], ["O", "4e", 0.2617, 0.5089, 0.9519], ["O", "4e", 0.4434, 0.7451, 0.1448]], "relaxed_in": "r²SCAN+U (U = 2.3 eV on Co and 1 eV on V)", "starting_structure": "a calculated one from the Materials Project"}, "ground_state": {"method": "r²SCAN+U", "program": "dft", "energy_above_hull_meV_per_atom": 0, "magnetic_order": "antiferromagnetic"}, "notes_on_the_results": {"notes": ["Every transition is moved up by 1.61 eV, which makes the least direct gap 3.40 eV, as in HSE06. The band gap in HSE06 is 3.36 eV, and without phonons nothing is absorbed between the two.", "The transition across r²SCAN+U's least direct gap is weak: its Kane energy 2|p|²/m is 0.01 eV, as a mean over polarisations. That is summed over the 2 transitions within about 0.03 eV of the lowest. The first transition at that point whose mean Kane energy is 1 eV or more lies 2.99 eV higher.", "The polarisations' onsets lie close together: their spread, from where one reaches 1 per μm to where all do, is 0.07 eV.", "Up to 10 eV, the mean ε₂, smoothed, has peaks of 2.7 at 5.3 eV and 3.3 at 7.7 eV."]}, "run_times": {"this_property": ["HSE06 single point with band energies (60 atoms, 12 k-points, bands at 3 k-points, spin-polarised): 2.2 min on 32 vCPUs (AMD EPYC).", "r²SCAN+U single point with independent-particle optics, 2 runs (60 atoms, 64 k-points, spin-polarised): 6.5 min (1 k-point for the optics, 140 empty bands) and 2.3 h (217 empty bands) on 16 vCPUs.", "Together these used 40 vCPU-hours."]}}